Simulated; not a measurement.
{"formula": "Sc2Ni2Be", "space_group": "C2/c", "property": "Bader charges", "method": {"name": "r²SCAN, with Bader's analysis of the density", "program": "our DFT code", "known_error": "In our tests on over 100 crystals, our DFT code's and VASP's mean charges of an element differed by 0.01 e in the median, and by about 0.3 e at most, in perchlorates, where our DFT code's match a calculation with all the electrons."}, "notes": ["A Bader charge is not an oxidation state: in a salt it's usually smaller, and in an alloy it also counts how the atoms share the space.", "Our own script averages the atoms' charges, and gives any maximum of the density on a bond between two like atoms of a non-metal or metalloid to those atoms.", "Electrons between the atoms, as in an electride, count as an atom's unless the density has a maximum there."], "caution": "The crystal's structure or ground state is in some doubt; see the notes after the results.", "structure": {"cell": {"a": 8.731, "b": 5.013, "c": 6.892, "beta": 103.98}, "sites": [["Sc", "8f", 0.1499, 0.1402, 0.1495], ["Ni", "8f", 0.1278, 0.3681, 0.5016], ["Be", "4e", 0, 0.6397, 0.25]], "relaxed_in": "r²SCAN", "starting_structure": "a calculated one from the Alexandria database"}, "values": {"mean_charges_e": {"Sc": 1.47, "Ni": -1.95, "Be": 0.95}, "mean_basin_volumes_Å3": {"Sc": 11.5, "Ni": 21.9, "Be": 6.3}}, "ground_state": {"method": "r²SCAN", "program": "our DFT code", "energy_above_hull_meV_per_atom": 13, "magnetic_order": "none"}, "notes_on_the_results": {"notes": ["The remaining notes are on the crystal's structure and ground state.", "Another structure of this formula, one built by analogy with a form of Sc₂Ni₂Zn, in space group Immm, lies 11 meV per atom below the crystal."]}, "run_times": {"this_property": ["Our DFT code, r²SCAN single point with Bader charges (10 atoms, 600 k-points): 14 s on 16 vCPUs (AMD EPYC)."]}}